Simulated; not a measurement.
{"formula": "CuPtS2", "space_group": "Pmna", "property": "plasma frequency and Fermi velocity", "method": {"name": "r²SCAN", "program": "The DFT code and BoltzTraP2 26.3.1", "known_error": "In our tests on 28 metals, its plasma frequencies missed the measured ones by 13% in the median and were mostly too high, most of all in the magnets Fe and FeSn, at 1.7 and 2.6 times the measured."}, "notes": ["BoltzTraP2 interpolated the bands from 240 irreducible k-points. The sums over the Fermi surface are at 300 K, without spin–orbit coupling. The plasma frequency is Drude's, unscreened. All electrons are taken to have one mean free path λ, which isn't calculated. Correlations that make electrons heavier are left out."], "values": {"plasma_frequency_eV": 2.79, "rms_fermi_velocity_1e5_m_per_s": 4.28, "resistivity_times_mean_free_path_1e-16_ohm_m2": 28.2, "lowest_plasma_frequency_eV": 2.42, "highest_plasma_frequency_eV": 3.15, "resistivity_times_mean_free_path_along_best_axis_1e-16_ohm_m2": 22.9, "resistivity_times_mean_free_path_along_worst_axis_1e-16_ohm_m2": 35.9}, "structure": {"cell": {"a": 6.089, "b": 4.822, "c": 4.979}, "sites": [["Cu", "2a", 0, 0, 0], ["Pt", "2c", 0.5, 0.5, 0], ["S", "4g", 0.25, 0.2448, 0.25]], "relaxed_in": "r²SCAN", "starting_structure": "a calculated one, made by putting other elements into a structure from the Materials Project or the Crystallography Open Database and relaxing it with the learned potential PET-OMat"}, "ground_state": {"method": "r²SCAN", "program": "dft", "energy_above_hull_meV_per_atom": 34, "magnetic_order": "none"}, "notes_on_the_results": {"notes": ["The plasma frequency is 3.15 eV along a, 2.75 along c and 2.42 along b, with a root mean square of 2.79. On their own k-mesh, these sums have 0.30 states per eV and atom at the Fermi level.", "The resistivity times λ is 22.9 × 10⁻¹⁶ Ω m² along a, 28.6 along c and 35.9 along b, with a harmonic mean of 28.2."]}, "run_times": {"this_property": ["r²SCAN single point with band energies (8 atoms, 300 k-points, bands at 96 k-points): 17 s on 4 vCPUs (AMD EPYC).", "r²SCAN single point with band energies, 2 runs (8 atoms, 300 k-points): 7 s (bands at 240 k-points) and 11 s (bands at 320 k-points) on 16 vCPUs (AMD EPYC).", "BoltzTraP2, band interpolation and Boltzmann transport, 2 runs (8 atoms, 2 bands): 2 s (96 irreducible k-points) and 2 s (240 irreducible k-points) on 4 vCPUs (AMD EPYC).", "Together these used 6.2 vCPU-minutes."]}}